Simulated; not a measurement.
{"formula": "Ba2Au3GaAl4", "space_group": "P-4m2", "property": "relaxed structure and formation energy", "method": {"name": "r²SCAN", "program": "our DFT code", "known_error": "On alloys and other crystals with few anions or none in our tests, it missed measured formation enthalpies by 0.05 eV per atom and volumes by 1.5% on average. Its competing phases and elements may have used any of our builds. Put on one zero, their energies agreed within 0.13 meV per atom in nine of ten, but about one magnetic run in fifty ended in another state."}, "notes": ["A learned potential took the relaxation's first steps, and DFT finished it. No distortion of lower symmetry was looked for, except any that an order of spins or orbitals brings, so the crystal may be unstable against one.", "The values with spin–orbit coupling rest on a further run, with no atom moved. All the others leave it out. In our tests on six compounds, our DFT code and VASP differed by 0.01 eV per atom on average in the coupling's effect on the formation energy.", "The hull is built from a list of measured and predicted phases of these elements, in the same method. Most of those were relaxed by a learned potential and then loosely by DFT, which in a few left the potential's cell as it was.", "In our tests the cohesive energies of 22 transition metals missed by 0.4 eV per atom on average, and a compound carries its elements' errors in proportion.", "The states at the Fermi level are averaged over about 0.1 eV.", "A label such as Au1 counts that element's sites, in the structure's order.", "The formation energy is relative to bcc Ba, fcc Au, α-Ga and fcc Al.", "Our list of phases has no other structure of this formula, so none was compared."], "values": {"formation_energy_eV_per_atom": -0.593, "energy_above_hull_meV_per_atom": 33, "cohesive_energy_eV_per_atom": 3.75, "band_gap_eV": 0.0, "states_at_fermi_level_per_eV_per_atom": 0.53, "unenhanced_sommerfeld_coefficient_mJ_per_K2_per_mol_of_atoms": 1.24, "density_g_per_cm3": 7.65, "volume_Å3_per_atom": 22.66, "magnetic_order": "none", "formation_energy_with_spin_orbit_eV_per_atom": -0.613, "band_gap_with_spin_orbit_eV": 0.0, "states_at_fermi_level_with_spin_orbit_per_eV_per_atom": 0.53, "dimensions_of_bonding": 3, "is_polar": false, "nearest_neighbours_Å": {"Au–Al": 2.65, "Ga–Al": 2.68, "Ba–Al": 3.48}, "neighbours": {"Ba": "8 Al (4 at 3.48 and 4 at 3.56 Å), 6 Au (2 at 3.52 and 4 at 3.53 Å) and 2 Ga at 3.52 Å", "Au1": "4 Al at 2.68 Å, 4 Ga at 3.24 Å and 4 Ba at 3.52 Å [distorted cuboctahedron]", "Au2": "5 Al (4 at 2.65 and 1 at 2.68 Å) and 4 Ba at 3.53 Å", "Ga": "4 Al at 2.68 Å, 4 Au at 3.24 Å and 4 Ba at 3.52 Å [distorted cuboctahedron]", "Al1 and Al2": "4 Au at 2.65 Å, 4 Al at 3.24 Å and 4 Ba at 3.56 Å", "Al3": "3 Au at 2.68 Å, 2 Ga at 2.68 Å and 4 Ba at 3.48 Å"}, "lowest_mixture_of_other_formulas": [{"formula": "BaAu2Al2", "space_group": "C2/c", "share_of_atoms": 0.75, "formation_energy_eV_per_atom": -0.689, "structure_is_by_analogy": true}, {"formula": "BaGa2Al2", "space_group": "I4/mmm", "share_of_atoms": 0.25, "formation_energy_eV_per_atom": -0.438, "structure_is_from": "the Materials Project"}], "energy_above_that_mixture_meV_per_atom": 33}, "structure": {"cell": {"a": 4.578, "c": 10.811}, "sites": [["Ba", "2g", 0, 0.5, 0.2477], ["Au", "1a", 0, 0, 0], ["Au", "2g", 0, 0.5, 0.6227], ["Ga", "1b", 0.5, 0.5, 0], ["Al", "1c", 0.5, 0.5, 0.5], ["Al", "1d", 0, 0, 0.5], ["Al", "2g", 0, 0.5, 0.8707]], "relaxed_in": "r²SCAN", "before_relaxation": {"source": "a calculated one from the Alexandria database", "space_group": "P-4m2", "cell": {"a": 4.657, "c": 10.679}, "sites": [["Ba", "2g", 0, 0.5, 0.247], ["Au", "1a", 0, 0, 0], ["Au", "2g", 0, 0.5, 0.6217], ["Ga", "1b", 0.5, 0.5, 0], ["Al", "1c", 0.5, 0.5, 0.5], ["Al", "1d", 0, 0, 0.5], ["Al", "2g", 0, 0.5, 0.8717]]}}, "notes_on_the_results": {"notes": ["No lower state came from starting with parallel spins."]}, "run_times": {"relaxation_and_ground_state": ["The learned potential PET-MAD, first guess at the structure, which DFT may not use (10 atoms): 13 s on 4 vCPUs (AMD EPYC).", "Our DFT code, r²SCAN single point, 5 runs (10 atoms): from 14 s (144 k-points, light settings) to 24 s (384 k-points) on 4 vCPUs (AMD EPYC), summing to 98 s.", "Our DFT code, r²SCAN relaxation (10 atoms, 192 k-points, 5 steps): 13 s on 16 vCPUs (AMD EPYC).", "Our DFT code, r²SCAN single point with band energies (10 atoms, 196 k-points, bands at 121 k-points): 16 s on 16 vCPUs (AMD EPYC).", "Our DFT code, r²SCAN single point with density of states (10 atoms, 147 k-points, 1,176-point k-mesh for the density of states): 11 s on 16 vCPUs (AMD EPYC).", "Our DFT code, r²SCAN+SOC single point with density of states (10 atoms, 147 k-points, 1,176-point k-mesh for the density of states): 38 s on 16 vCPUs (AMD EPYC).", "Together these used 28 vCPU-minutes."]}}